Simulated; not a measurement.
{"material": "amorphous SiO₂/largely crystalline HfO₂ with an oxide layer of 75% Ti and 25% In", "family": "dipole layers between amorphous silica and largely crystalline hafnia", "design": {"dopant": "In", "codopant": "Ti", "share": 75}, "added_cations_1e14_per_cm2": {"In": 1.81, "Ti": 5.44}, "method": "Learned potentials made this structure. NEP89 quenched the two films, and PET-MAD relaxed them, and then, with every mass set to 25 u, melted the middle of the stack at 5000 K, held it at 3200 K for 4.5 ps, cooled it to 1400 K in 9 ps and then to 100 K, and relaxed it. r²SCAN at 500 eV (PAW, Γ point, dipole correction) then relaxed it for up to 12 steps, towards 0.12 eV/Å. Atoms tagged 0 stayed where the potentials put them, and those tagged 2 moved as one body. The undoped stacks' and crystalline oxides' values were calculated beforehand in the DFT code, with the same PAW files. A threshold shift is the vacuum step of a blank, which is the same stack with a layer of HfO₂, less this stack's.", "check_against_measurements": "This method missed its check: for six elements, differences between mean shifts were 0.32 V off, where 0.25 was allowed and predicting no change gives 0.44. That supports a large change's direction, and not its size. The other quantities are unchecked. No measured shift was compared for In. Measured with Ti alone, in other stacks: about +0.25 V for 1 nm of its oxide (Maeng et al., Applied Physics Letters 96, 082905, 2010).", "limits": "There is no silicon channel, gate metal or fixed charge, and the layer was put at the interface by hand. The potentials have no explicit long-range electrostatics. PET-MAD's energies favour large dipoles more than r²SCAN's do, so it probably exaggerates differences between layers. The slab's free faces can set its gap. The melt's height is fixed by an assumed volume for each oxide, which the added thickness mostly repeats.", "note": "This is one small glass. Its step scatters from glass to glass by 0.6 to 1.2 V, depending on the layer, so only the mean of many is a prediction. A state's shares are as the DFT code divides it among the atoms, and another division would give other shares.", "zero_of_the_shifts": "The blank only adds HfO₂ to HfO₂, which should shift nothing, yet its vacuum step lies 0.26 ± 0.05 V from that of the stack with no layer, for an unknown cause. So the zero of these shifts is unsure by about that much, and those from the blank were mostly more negative than the measured ones. This layer's mean shift is negative from the blank and positive from the stack with no layer, so the calculation doesn't show which way it moves a threshold.", "threshold_shift_of_all_cells_V": {"mean": -0.133, "standard_error": 0.06, "cells": 127, "mean_from_the_stack_with_no_layer": 0.128}, "r2SCAN": {"vacuum_step_hafnia_less_silica_eV": -1.837, "slab_gap_eV": 3.352, "highest_filled_state_shares": {"Si": 0.01, "O": 0.95, "Hf": 0.01, "Ti": 0.02, "In": 0.01}, "lowest_empty_state_shares": {"Si": 0.01, "O": 0.2, "Hf": 0.02, "Ti": 0.77, "In": 0.0}, "threshold_shift_V": 0.419, "largest_force_left_eV_per_angstrom": 0.24, "dopants": {"In": {"effective_coordination_number": 5.39, "oxygen_bond_angstrom": 2.11, "share_of_its_oxygens_on_Si": 0.5, "share_of_its_oxygens_on_Hf": 0.5}, "Ti": {"effective_coordination_number": 4.3, "oxygen_bond_angstrom": 1.868, "share_of_its_oxygens_on_Si": 0.41, "share_of_its_oxygens_on_Hf": 0.41}}, "Si_O_Si_bridges": 40, "oxygens_on_one_Si": 16, "O_O_bonds": 0}, "structure_from_the_learned_potentials": {"cell_angstrom": [10.5, 10.5, 29.0], "elements": "Si O O Si Si Si Si O O Si Si O Si O O O O O O Si O O Si O O O O Si O Si O Si O O O O O O Si O O O Si O Si O Si Si O Si O Si Si O O Si O O O O O O O Si O Si O O O O O O O O O Hf Hf Hf O O O Hf O Hf O Hf O Hf Hf Hf O O O Hf O O Hf Hf O O Hf Hf O O O Hf O O Hf O O Hf O O O O O Hf Hf O O Hf O O Hf O O Hf Hf O O O O O O O O O O O Hf O O O Ti In O O O O O O Ti Ti O O O Ti O O Ti O O In O Ti O", "tags": "00011000001101010111011001100101111101110100111110001101111001001010101012121222221222212211211211212121112211121121212211221222211121121121112211111111111111111111111", "positions_angstrom": [[0.76, 0.581, 5.94], [4.452, 4.374, 8.106], [8.65, 3.185, 6.829], [4.363, 3.44, 13.811], [0.063, 5.535, 9.736], [4.683, 7.5, 6.64], [5.706, 1.906, 6.033], [0.191, 9.733, 6.647], [2.17, 0.05, 5.288], [8.631, 1.666, 6.24], [7.917, 6.844, 10.636], [1.209, 6.403, 8.874], [9.533, 9.768, 7.789], [7.573, 7.379, 14.004], [4.379, 6.017, 6.027], [1.104, 4.626, 13.92], [1.183, 1.844, 6.865], [2.824, 9.305, 13.106], [9.44, 6.608, 10.128], [5.198, 7.364, 16.163], [5.341, 3.475, 5.768], [5.302, 10.093, 9.64], [6.888, 4.398, 12.37], [3.704, 10.429, 7.543], [3.813, 7.754, 7.995], [3.389, 5.709, 9.839], [0.718, 4.934, 11.118], [9.352, 4.511, 7.433], [2.787, 3.875, 6.129], [7.486, 6.017, 14.886], [4.206, 8.718, 5.649], [0.665, 5.528, 12.638], [10.244, 10.135, 9.238], [7.367, 4.664, 13.926], [2.915, 1.526, 19.368], [5.884, 9.59, 12.359], [7.197, 1.58, 5.49], [8.119, 8.186, 11.506], [3.338, 4.152, 9.345], [7.103, 5.7, 11.471], [8.646, 0.603, 7.483], [4.128, 0.899, 11.656], [1.56, 3.396, 7.077], [2.054, 3.38, 8.622], [2.773, 7.061, 9.185], [1.746, 5.614, 16.434], [0.112, 0.204, 10.723], [3.042, 1.738, 10.773], [2.568, 8.145, 10.381], [7.62, 7.162, 7.788], [9.89, 1.242, 5.247], [4.726, 0.668, 8.573], [5.495, 0.118, 11.19], [1.514, 1.109, 10.845], [8.622, 8.436, 7.785], [7.929, 1.63, 11.828], [7.048, 6.959, 9.281], [3.675, 1.606, 9.301], [0.29, 9.375, 11.662], [9.582, 4.357, 9.029], [0.354, 4.46, 6.798], [7.42, 1.186, 13.323], [4.675, 0.869, 5.313], [4.265, 4.461, 6.482], [6.736, 1.14, 10.874], [3.661, 10.243, 5.918], [3.249, 3.375, 10.812], [8.454, 5.859, 7.204], [2.971, 9.058, 19.122], [5.608, 1.663, 7.65], [7.906, 3.256, 11.835], [6.298, 7.531, 6.901], [8.813, 5.728, 15.76], [6.88, 1.771, 23.751], [9.159, 9.455, 16.628], [5.442, 1.77, 22.225], [2.823, 9.752, 15.116], [0.198, 5.265, 22.221], [6.555, 0.019, 21.938], [9.325, 5.264, 23.689], [4.029, 7.025, 21.746], [0.192, 1.769, 22.222], [7.973, 3.399, 16.812], [5.44, 8.771, 22.231], [4.027, 0.023, 21.743], [8.028, 0.018, 23.323], [9.287, 3.51, 21.738], [4.186, 7.145, 19.542], [8.03, 7.018, 23.323], [8.031, 3.515, 23.321], [7.94, 5.385, 19.474], [9.734, 6.244, 12.788], [4.069, 8.775, 23.703], [9.07, 7.041, 19.612], [3.775, 4.845, 14.494], [9.28, 7.02, 21.738], [1.237, 8.565, 18.293], [9.488, 0.014, 19.614], [1.628, 8.77, 23.75], [10.459, 5.239, 20.125], [2.778, 7.02, 23.328], [9.09, 3.829, 19.658], [6.564, 3.518, 21.93], [8.107, 0.87, 18.579], [5.348, 2.722, 14.902], [4.171, 3.352, 19.471], [1.314, 3.517, 21.93], [6.886, 5.266, 23.751], [1.327, 2.025, 18.273], [1.414, 8.8, 16.317], [6.057, 6.078, 15.65], [2.78, 3.518, 23.324], [5.328, 1.792, 20.172], [8.123, 8.748, 19.092], [1.307, 7.02, 21.937], [0.024, 8.684, 20.085], [1.305, 0.021, 21.937], [7.37, 9.856, 17.471], [2.776, 0.021, 23.327], [9.321, 8.77, 23.693], [6.257, 8.622, 15.991], [4.307, 0.03, 19.61], [4.071, 1.77, 23.699], [4.036, 3.516, 21.742], [4.866, 1.341, 16.451], [6.556, 7.021, 21.939], [1.634, 5.267, 23.75], [0.192, 8.77, 22.223], [5.447, 5.267, 22.226], [4.731, 2.912, 17.666], [4.871, 5.256, 20.0], [0.578, 0.07, 18.346], [9.277, 0.02, 21.736], [8.727, 9.623, 14.035], [5.291, 8.751, 20.164], [6.881, 8.769, 23.753], [10.335, 1.937, 19.976], [3.068, 2.524, 13.552], [1.628, 1.773, 23.752], [10.395, 6.898, 18.12], [6.601, 9.814, 14.202], [2.271, 6.69, 18.974], [4.074, 5.269, 23.695], [9.321, 1.764, 23.696], [10.288, 9.54, 15.189], [1.214, 2.47, 14.478], [5.433, 0.026, 17.949], [2.231, 3.94, 18.899], [1.239, 2.738, 16.48], [3.755, 7.568, 15.321], [6.926, 0.678, 15.871], [9.39, 1.104, 11.352], [2.478, 5.971, 14.807], [9.483, 4.049, 16.253], [1.038, 0.34, 14.65], [9.605, 2.904, 14.786], [5.354, 3.878, 12.56], [1.824, 8.387, 12.076], [4.878, 7.179, 17.715], [4.713, 10.408, 14.799], [1.247, 5.381, 18.231], [1.924, 6.62, 12.865], [10.256, 3.935, 18.033], [7.501, 2.509, 14.938], [0.263, 8.202, 14.042], [9.098, 8.012, 13.061], [3.023, 0.643, 16.601]]}, "structure_after_r2SCAN": {"cell_angstrom": [10.5, 10.5, 29.0], "elements": "Si O O Si Si Si Si O O Si Si O Si O O O O O O Si O O Si O O O O Si O Si O Si O O O O O O Si O O O Si O Si O Si Si O Si O Si Si O O Si O O O O O O O Si O Si O O O O O O O O O Hf Hf Hf O O O Hf O Hf O Hf O Hf Hf Hf O O O Hf O O Hf Hf O O Hf Hf O O O Hf O O Hf O O Hf O O O O O Hf Hf O O Hf O O Hf O O Hf Hf O O O O O O O O O O O Hf O O O Ti In O O O O O O Ti Ti O O O Ti O O Ti O O In O Ti O", "tags": "00011000001101010111011001100101111101110100111110001101111001001010101012121222221222212211211211212121112211121121212211221222211121121121112211111111111111111111111", "positions_angstrom": [[0.76, 0.581, 5.94], [4.452, 4.374, 8.106], [8.65, 3.185, 6.829], [4.717, 3.55, 13.792], [0.106, 5.565, 9.681], [4.683, 7.5, 6.64], [5.706, 1.906, 6.033], [0.191, 9.733, 6.647], [2.17, 0.05, 5.288], [8.631, 1.666, 6.24], [8.013, 6.994, 10.6], [1.241, 6.443, 8.805], [9.533, 9.768, 7.789], [8.056, 7.47, 13.909], [4.379, 6.017, 6.027], [1.449, 4.79, 13.746], [1.183, 1.844, 6.865], [3.078, 9.466, 13.132], [9.489, 6.649, 10.043], [5.803, 7.557, 16.11], [5.341, 3.475, 5.768], [5.375, 10.165, 9.664], [7.133, 4.532, 12.316], [3.704, 10.429, 7.543], [3.813, 7.754, 7.995], [3.391, 5.744, 9.836], [0.881, 5.026, 11.029], [9.352, 4.511, 7.433], [2.787, 3.875, 6.129], [8.014, 6.136, 14.806], [4.206, 8.718, 5.649], [1.039, 5.708, 12.508], [10.294, 10.135, 9.215], [7.676, 4.803, 13.855], [3.446, 1.931, 19.306], [6.077, 9.804, 12.377], [7.197, 1.58, 5.49], [8.29, 8.36, 11.41], [3.334, 4.191, 9.335], [7.252, 5.901, 11.526], [8.646, 0.603, 7.483], [4.207, 0.987, 11.633], [1.56, 3.396, 7.077], [2.054, 3.38, 8.622], [2.777, 7.101, 9.184], [2.258, 5.987, 16.252], [0.177, 0.262, 10.666], [3.101, 1.779, 10.738], [2.575, 8.192, 10.389], [7.62, 7.162, 7.788], [9.89, 1.242, 5.247], [4.726, 0.668, 8.573], [5.613, 0.265, 11.178], [1.582, 1.149, 10.836], [8.622, 8.436, 7.785], [8.057, 1.816, 11.712], [7.066, 7.021, 9.292], [3.672, 1.621, 9.262], [0.38, 9.482, 11.67], [9.582, 4.357, 9.029], [0.354, 4.46, 6.798], [7.629, 1.44, 13.246], [4.675, 0.869, 5.313], [4.265, 4.461, 6.482], [6.798, 1.338, 10.83], [3.661, 10.243, 5.918], [3.294, 3.409, 10.806], [8.454, 5.859, 7.204], [3.503, 9.473, 19.071], [5.608, 1.663, 7.65], [8.133, 3.439, 11.672], [6.298, 7.531, 6.901], [9.399, 5.816, 15.546], [7.461, 2.207, 23.676], [9.607, 9.732, 16.52], [6.023, 2.206, 22.15], [3.078, 10.448, 14.953], [0.778, 5.701, 22.146], [7.135, 0.455, 21.863], [9.906, 5.7, 23.614], [4.609, 7.461, 21.67], [0.773, 2.206, 22.147], [8.61, 3.5, 16.81], [6.02, 9.207, 22.156], [4.607, 0.459, 21.667], [8.608, 0.454, 23.248], [9.867, 3.946, 21.662], [4.724, 7.565, 19.47], [8.611, 7.454, 23.248], [8.612, 3.951, 23.246], [8.537, 5.805, 19.42], [10.202, 6.59, 12.599], [4.65, 9.211, 23.628], [9.676, 7.438, 19.534], [4.164, 4.983, 14.356], [9.861, 7.456, 21.663], [1.809, 8.963, 18.167], [10.045, 0.431, 19.515], [2.209, 9.206, 23.675], [11.065, 5.684, 20.063], [3.358, 7.456, 23.252], [9.717, 4.27, 19.563], [7.144, 3.954, 21.854], [8.598, 1.154, 18.48], [5.78, 2.978, 14.887], [4.692, 3.768, 19.398], [1.894, 3.954, 21.855], [7.467, 5.702, 23.676], [1.937, 2.331, 18.029], [2.087, 9.258, 16.179], [6.718, 6.259, 15.769], [3.36, 3.954, 23.249], [5.868, 2.212, 20.098], [8.672, 9.092, 19.02], [1.887, 7.456, 21.862], [0.609, 9.121, 19.993], [1.885, 0.457, 21.861], [7.836, 10.146, 17.439], [3.356, 0.457, 23.252], [9.902, 9.206, 23.618], [6.756, 8.88, 15.857], [4.832, 0.438, 19.584], [4.651, 2.206, 23.624], [4.616, 3.952, 21.666], [5.327, 1.722, 16.478], [7.136, 7.457, 21.864], [2.214, 5.703, 23.675], [0.772, 9.206, 22.148], [6.027, 5.703, 22.151], [5.352, 3.308, 17.633], [5.39, 5.672, 19.931], [1.085, 0.446, 18.193], [9.858, 0.456, 21.661], [9.008, 9.865, 13.903], [5.849, 9.173, 20.095], [7.462, 9.205, 23.678], [10.889, 2.346, 19.832], [3.469, 2.522, 13.72], [2.209, 2.209, 23.676], [10.972, 7.35, 18.0], [6.882, 10.145, 14.164], [2.849, 7.098, 18.804], [4.655, 5.705, 23.62], [9.901, 2.201, 23.621], [10.545, 9.843, 14.988], [1.473, 2.786, 14.239], [5.889, 0.354, 17.877], [2.797, 4.286, 18.607], [1.302, 3.082, 16.286], [4.415, 7.541, 15.2], [7.348, 0.966, 15.826], [9.468, 1.196, 11.227], [3.086, 6.327, 14.678], [10.064, 4.161, 16.129], [1.25, 0.718, 14.456], [9.919, 3.124, 14.519], [5.632, 3.924, 12.479], [1.99, 8.565, 12.141], [5.476, 7.57, 17.674], [5.05, 10.739, 14.88], [1.8, 5.783, 18.036], [2.322, 6.784, 12.786], [10.779, 4.526, 17.92], [7.927, 2.77, 14.894], [0.61, 8.457, 13.984], [9.405, 8.24, 12.892], [3.327, 1.356, 16.577]]}, "run_times": ["melt and quench of 2 cells with the learned potential PET-MAD, 64 runs (167 atoms): 2,274 to 6,223 s each on 4 vCPUs (AMD EPYC, Intel Xeon).", "r²SCAN relaxation, 128 runs (167 atoms): 106 to 886 s each on 16 vCPUs (AMD EPYC, Intel Xeon).", "HSE06 single point, 4 runs (167 atoms): 436 to 831 s each on 16 vCPUs (AMD EPYC, Intel Xeon)."]}